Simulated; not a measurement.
{"formula": "Na2AuBi", "space_group": "Cmcm", "property": "Mössbauer parameters", "of": {"nucleus": "197Au"}, "method": {"name": "r²SCAN+rVV10", "program": "dft", "known_error": "Those of linear gold(I) were 11 to 38% too small, and those of square-planar gold(III) up to 1.9 mm/s off, most of all where the measured one is near zero."}, "notes": ["Spin–orbit coupling is left out, which can move the gradients at and beside Au and Bi. In our tests it moved some heavy elements' by next to nothing, and Bi's in Bi₂Se₃ by over half.", "The line was fitted to shifts from −1.47 to +2.45 mm/s, so one outside that range may be further off.", "The remaining notes are on the crystal's structure and ground state.", "The ground state's two gaps alone don't show whether spin–orbit coupling has inverted the bands.", "Without spin–orbit coupling, the gap in r²SCAN+rVV10 of a compound of Pb, Bi or Po can be far wider than the real one, as it is in PbTe and Bi₂Te₃.", "With spin–orbit coupling a gap in r²SCAN+rVV10 is usually too narrow, unless the bands are inverted, so it needn't be nearer the real one than the gap without."], "caution": "The crystal's structure or ground state is in some doubt; see the notes after the results.", "values": {"sites": {"Au": {"isomer_shift_mm_per_s": null, "quadrupole_splitting_mm_per_s": -3.88, "Vzz_1e21_V_per_m2": -33.8, "asymmetry": 0.72, "Vzz_axis": "towards a neighbouring Bi"}}}, "structure": {"cell": {"a": 9.35, "b": 7.644, "c": 5.822}, "sites": [["Na", "8g", 0.1798, 0.3265, 0.25], ["Au", "4a", 0, 0, 0], ["Bi", "4c", 0, 0.6913, 0.25]], "relaxed_in": "r²SCAN+rVV10", "starting_structure": "a calculated one from the Materials Project"}, "ground_state": {"method": "r²SCAN+rVV10", "program": "dft", "energy_above_hull_meV_per_atom": 0, "magnetic_order": "none"}, "notes_on_the_results": {"notes": ["The parameters are for atoms at rest. Velocities are for the γ ray of 77.3 keV. The splitting has the sign of eQVzz, for the ground level's tabulated quadrupole moment Q of +547 mb (Stone, IAEA, INDC(NDS)-0833, 2021).", "At Au the isomer shift comes out as +2.56 mm/s.", "By Löwdin's projections in the DFT code, Au's d orbitals hold 9.79 electrons, and dxy + dx²−y² − (dxz + dyz)/2 − dz² is +0.11, with z along the axis of Vzz. These counts move charge from anions to cations, so they compare only between sites with like neighbours, and to about 0.03 electron. A positive imbalance makes Vzz more positive, but uneven p orbitals, which aren't counted, often outweigh it.", "The isomer shift is against a source in Pt, from the density at the nucleus by a straight line that is fitted to the measured shifts of 12 sites. It misses those by nearly a fifth of their range, so the shift isn't given as a value.", "The remaining notes are on the crystal's structure and ground state.", "Learned potentials relaxed some other structures of this formula and put them higher, and DFT didn't calculate them, so one may still be lower."]}, "run_times": {"this_property": ["r²SCAN+rVV10 single point with electric field gradients (8 atoms, 180 k-points): 27 s on 4 vCPUs (Intel Xeon).", "r²SCAN+rVV10 single point (8 atoms, 180 k-points): 15 s on 4 vCPUs (AMD EPYC).", "Together these used 2.8 vCPU-minutes."]}}